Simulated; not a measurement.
{"formula": "Mg2Ag3Al", "space_group": "Cmmm", "property": "orbital make-up of the electronic states", "method": {"name": "r²SCAN, with Löwdin's projections of the states", "program": "our DFT code", "known_error": "In our tests on 61 crystals, our DFT code and VASP agreed within 0.05 eV on a centre and 1 point on a share nine times in ten, but another choice of orbitals often changes a share by 10 to 60% of itself, and typically moves a centre by 0.1 eV, or by 0.3 for an early metal's d and 0.7 for a metal's p."}, "notes": ["Our DFT code projects the states on free atoms' orbitals, made orthogonal by Löwdin's method, and our own script averages over energy, so counts and shares are approximate.", "A shell's centre is the mean energy of the middle 80% of its filled states, over all its element's atoms, and its marks are the means around their 10% and 90% points. Its count includes its share of the bonds, so a formally empty shell has one too.", "Energies are from the Fermi level, and states are counted down to −12 eV, or −17 for Al 3p. A shell may have gaps between its marks, so its centre is a mean and needn't be a level. Weight in a distant band can pull a mark far out, and the centre too.", "Densities of states are of both spins, and are converged to about 5%, except beside narrow peaks and in dips. Those at the Fermi level are averaged over about 0.1 eV, so beside a steep edge they take in its tail."], "caution": "Some of these results are doubtful; see the notes after them.", "values": {"filled_shells": {"Ag 4d": {"electrons_per_atom": 9.8, "centre_eV": -5.73, "lower_mark_eV": -6.5, "upper_mark_eV": -4.8}, "Al 3p": {"electrons_per_atom": 3.0, "centre_eV": -3.55, "lower_mark_eV": -7.0, "upper_mark_eV": -0.7}}, "states_at_the_fermi_level_per_eV_per_atom": 0.22, "mean_states_per_eV_per_atom_in_ranges_from_the_fermi_level": {"−1.5 to 0 eV": 0.27, "−0.3 to 0 eV": 0.24, "0 to 0.3 eV": 0.22, "0 to 1.5 eV": 0.24}, "shares_at_the_fermi_level_percent": {"Al 3p": 26, "Ag 4d": 7, "the rest": 67}, "states_at_the_fermi_level_per_eV_per_atom_of_its_element": {"Ag 4d": 0.03, "Al 3p": 0.35}}, "structure": {"cell": {"a": 4.584, "b": 13.789, "c": 6.559}, "sites": [["Mg", "2a", 0, 0, 0], ["Mg", "2d", 0, 0, 0.5], ["Mg", "4i", 0, 0.335, 0], ["Ag", "4l", 0, 0.5, 0.2571], ["Ag", "8n", 0, 0.1714, 0.2643], ["Al", "4j", 0, 0.3367, 0.5]], "relaxed_in": "r²SCAN", "starting_structure": "a calculated one from the Alexandria database"}, "ground_state": {"method": "r²SCAN", "program": "our DFT code", "energy_above_hull_meV_per_atom": 11, "magnetic_order": "none"}, "notes_on_the_results": {"notes": ["Within 1.5 eV of the Fermi level the density of states, per eV and atom and averaged over about 0.1 eV, is highest (0.32) at the upper end of that range. Within 1.5 eV of the Fermi level it is lowest (0.21) at +0.30 eV.", "The rest of the states lies in shells that aren't named, such as most elements' outer s, or in no orbital, as between the atoms. At the Fermi level it is so large that the named shells are a poor description. Most metals' empty p shells aren't projected on, so their neighbours' counts and shares take in part of that weight."]}, "run_times": {"this_property": ["Our DFT code, r²SCAN single point with density of states (12 atoms, 384 k-points, 2,250-point k-mesh for the density of states): 43 s on 16 vCPUs (AMD EPYC)."]}}